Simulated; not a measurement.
{"formula": "LiAgPdF5", "space_group": "C2/c", "property": "magnetic ground state among collinear orders", "method": {"name": "r²SCAN", "program": "dft", "known_error": "On insulators without a U in our tests, it told rightly whether a magnet has a net moment or is an antiferromagnet in 124 of 135, missed measured ordered moments by 0.4 μB on average, and gave an order to 9 of 22 that really have none. Its competing phases and elements may have used any of our builds. Put on one zero, their energies agreed within 0.13 meV per atom in nine of ten, but about one magnetic run in fifty ended in another state."}, "notes": ["The moments are spins alone, and a site's is that within a sphere whose radius is about 0.4 of its atom's shortest bond."], "caution": "Some of these results are doubtful; see the notes after them.", "values": {"magnetic_order": "antiferromagnetic", "kind_of_order_is_decided_in_this_method": true, "net_moment_μB_per_formula_unit": 0.0, "site_moments_μB": {"Pd": [0.52, -0.52]}, "list_of_orders": [{"order": "the ground state's order (spins opposed in all of the Pd–Pd pairs at 4.04 Å and none at 5.68 Å)", "energy_meV_per_magnetic_atom": -104}, {"order": "spins opposed in all of the Pd–Pd pairs at 4.04 Å and all at 5.68 Å", "energy_meV_per_magnetic_atom": -103}, {"order": "no moments", "energy_meV_per_magnetic_atom": 0}]}, "structure": {"cell": {"a": 6.941, "b": 8.996, "c": 7.975, "beta": 114.81}, "sites": [["Li", "4e", 0, 0.0573, 0.25], ["Ag", "4e", 0, 0.4175, 0.25], ["Pd", "4c", 0.25, 0.25, 0], ["F", "4e", 0, 0.674, 0.25], ["F", "8f", 0.0386, 0.1959, 0.0922], ["F", "8f", 0.2431, 0.0513, 0.8933]], "relaxed_in": "r²SCAN", "starting_structure": "a calculated one from the Alexandria database"}, "ground_state": {"method": "r²SCAN", "program": "dft", "energy_above_hull_meV_per_atom": 28}, "notes_on_the_results": {"notes": ["By their coarse meshes of k-points, the list's energies can be several meV off.", "Spins are opposed in all of the Pd–Pd pairs at 4.04 Å and in none at 5.68 Å. The spins form alternating (001) layers, 3.6 Å apart. The pairs that F bridges at over 140° are Pd–F–Pd at 4.04 Å (143°), all opposed.", "This is the lowest state found from 20 collinear starts. The list's distances and energies, per Pd, are from rougher runs with fewer k-points, on one structure close to the final one. With the two compared states relaxed and with the full k-points, this state lies 92 meV per Pd below parallel spins. In the list, the state at 0 is a metal.", "Parallel spins gain 6.5 meV per Pd over the state without moments, to which they first led, when they are relaxed from the opposed order's symmetrised structure, with the net moment held at 2 μB in the primitive cell. That shifts atoms by up to 0.40 Å, and the gain includes any tilts or other moves that come with it. The comparison of the orders is with that state.", "Without a U, the gap in r²SCAN of a compound with moments on an open d shell can be several times too narrow."]}}